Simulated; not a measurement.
{"formula": "BeO", "space_group": "P6_3mc", "property": "the electronic and static permittivities, Born charges and optical vibrations at Γ", "method": {"name": "the dielectric response, starting from the crystal as relaxed in r²SCAN0", "program": "our DFT code", "run_in": "r²SCAN0", "as_run": ["Our DFT code calculated the response to a field and the vibrations at Γ by perturbation theory in r²SCAN0, for the relaxed crystal."], "by_quantity": ["birefringence: r²SCAN0, of the electrons alone, at long wavelengths; in size", "refractive index: r²SCAN0, of the electrons alone, at long wavelengths"], "in_general": "Perturbation theory gives the electronic permittivity and, except in most magnets, the Born charges. Where it can't take the ground state's functional, another stands in. Harmonic vibrations give the ions' part. Against measurements, r²SCAN's electronic permittivity was typically 5% off (HSE06's 2%), at worst 31% high or 66% low, and the top frequency 3%. Across 120 crystals, r²SCAN's static permittivity was typically 4% off below 20, and 21% above. Our DFT code gives the electrons' response and force constants. A repeat uses VASP. Our own scripts take slopes where runs give only forces or Berry phases, impose symmetry and sum rules, find the modes, and apply Gonze and Lee's formulas."}, "notes": ["Our DFT code calculated the response to a field and the vibrations at Γ by perturbation theory in r²SCAN0, for the relaxed crystal."], "values": {"electronic_permittivity": 2.85, "static_permittivity": 6.7, "refractive_index": 1.687, "birefringence": 0.015, "lowest_optical_vibration_at_Γ_in_cm⁻¹": 348, "highest_vibration_at_Γ_without_the_longitudinal_shift_in_cm⁻¹": 920, "highest_vibration_at_Γ_with_the_longitudinal_shift_in_cm⁻¹": 1146}, "structure": {"cell": {"a": 2.675, "c": 4.342}, "sites": [["Be", "2b", "1/3", "2/3", 0], ["O", "2b", "1/3", "2/3", 0.3779]], "relaxed_in": "r²SCAN0", "starting_structure": "a measured one from the Crystallography Open Database"}, "notes_on_the_results": {"notes": ["Electronic permittivity ε∞, with the ions held: 2.83 in the plane of a and b and 2.88 along c, with a mean of 2.85. Well below the gap and above the vibrations, the mean gives a refractive index of 1.687, and the birefringence is 0.015, with the higher index for a field along c.", "Born charges in e, as means over directions: Be +1.84, O −1.84. For a shift and a field along c they are +1.87 and −1.87.", "Static permittivity, with the ions free and the cell held: 6.48 in the plane of a and b and 7.23 along c, with a mean of 6.73. Of the 3.88 that the ions add to the mean, 2.43 comes from the vibration at 757 cm⁻¹ (kinetic energy 64% Be and 36% O) and 1.45 from that at 715 cm⁻¹ (64% Be and 36% O). The polar vibrations' mean frequency, weighted by what each adds and taken over inverse squares, is 741 cm⁻¹.", "Optical vibrations at Γ, without the longitudinal shift, in cm⁻¹: 348 (×2), 715*, 716 (×2), 743, 757* (×2), 920. Those marked * are infrared-active. The lowest one's kinetic energy is 67% O and 33% Be, and the highest one's 93% Be. With the field that a long polar wave brings, the highest frequency in any direction is 1146 cm⁻¹, and that vibration's kinetic energy is 64% Be and 36% O."]}, "run_times": {"this_calculation": ["Our DFT code, r²SCAN0 DFPT Γ-point phonons with their ground state (4 atoms, 486 k-points): 31 s on 16 vCPUs (Intel Xeon).", "Our DFT code, r²SCAN0 single point (4 atoms, 144 k-points): 6 s on 16 vCPUs (Intel Xeon).", "Our DFT code, r²SCAN0 DFPT permittivity and Born charges with their ground state (4 atoms, 144 k-points): 9 s on 16 vCPUs (Intel Xeon).", "Together these used 12 vCPU-minutes."]}}